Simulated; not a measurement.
{"formula": "Sr4AlBi4", "space_group": "P4_2/nmc", "property": "relaxed structure and formation energy", "method": {"name": "r²SCAN+rVV10", "program": "our DFT code"}, "notes": ["A learned potential took the relaxation's first steps, and DFT finished it. No distortion of lower symmetry was looked for, except any that an order of spins or orbitals brings, so the crystal may be unstable against one.", "The hull is built from a list of measured and predicted phases of these elements, in the same method. Most of those were relaxed by a learned potential and then loosely by DFT, which in a few left the potential's cell as it was.", "Without spin–orbit coupling, which lowers free atoms of Tl, Pb, Bi and Po, the cohesive energy is too high.", "The states at the Fermi level are averaged over about 0.1 eV.", "The formation energy is relative to fcc Sr (ferromagnetic in r²SCAN+rVV10, unlike the real metal; the moments lower that metal by about 8 meV per Sr atom), fcc Al and rhombohedral Bi.", "Our list of phases has no other structure of this formula, so none was compared."], "structure": {"origin_choice": 2, "cell": {"a": 9.682, "c": 6.997}, "sites": [["Sr", "8g", 0.25, 0.0138, 0.5509], ["Al", "2a", 0.75, 0.25, 0.75], ["Bi", "8g", 0.25, 0.5105, 0.0361]], "relaxed_in": "r²SCAN+rVV10", "before_relaxation": {"source": "a calculated one from the Alexandria database", "space_group": "P4_2/nmc", "origin_choice": 2, "cell": {"a": 9.79, "c": 7.076}, "sites": [["Sr", "8g", 0.25, 0.0122, 0.55], ["Al", "2a", 0.75, 0.25, 0.75], ["Bi", "8g", 0.25, 0.5094, 0.0359]]}}, "values": {"formation_energy_eV_per_atom": -0.894, "energy_above_hull_meV_per_atom": 38, "cohesive_energy_eV_per_atom": 3.31, "band_gap_eV": 0.0, "states_at_fermi_level_per_eV_per_atom": 0.49, "unenhanced_sommerfeld_coefficient_mJ_per_K2_per_mol_of_atoms": 1.15, "density_g_per_cm3": 6.14, "volume_Å3_per_atom": 36.44, "magnetic_order": "none", "formation_energy_with_spin_orbit_eV_per_atom": -0.907, "band_gap_with_spin_orbit_eV": 0.0, "states_at_fermi_level_with_spin_orbit_per_eV_per_atom": 0.36, "dimensions_of_bonding": 3, "is_polar": false, "nearest_neighbours_Å": {"Al–Bi": 2.76, "Sr–Al": 3.31}, "neighbours": {"Sr": "1 Al at 3.31 Å and 6 Bi at 3.40 to 3.61 Å", "Al": "4 Bi at 2.76 Å and 4 Sr at 3.31 Å", "Bi": "1 Al at 2.76 Å and 6 Sr at 3.40 to 3.61 Å"}, "lowest_mixture_of_other_formulas": [{"formula": "Sr3AlBi3", "space_group": "Cmce", "share_of_atoms": 0.778, "formation_energy_eV_per_atom": -0.906, "structure_is_by_analogy": true}, {"formula": "Sr11Bi10", "space_group": "I4/mmm", "share_of_atoms": 0.179, "formation_energy_eV_per_atom": -1.06, "structure_is_from": "the Materials Project"}, {"formula": "Sr2Bi3", "space_group": "Pnna", "share_of_atoms": 0.043, "formation_energy_eV_per_atom": -0.855, "structure_is_from": "the Materials Project"}], "energy_above_that_mixture_meV_per_atom": 38}, "notes_on_the_results": {"notes": ["The values with spin–orbit coupling rest on a further run, with no atom moved. All the others leave it out. In our tests on six compounds, our DFT code and VASP differed by 0.01 eV per atom on average in the coupling's effect on the formation energy. The coupling's change in the states at the Fermi level is only rough, above all near a band's edge, since its tetrahedra aren't corrected for the bands' curvature.", "No moments survive from a start with parallel spins."], "on_the_method": {"known_error": "On compounds with a large volume per atom in our tests, it missed measured formation enthalpies by 0.06 eV per atom and volumes by 1.7% on average. Its competing phases and elements may have used any of our builds. Put on one zero, their energies agreed within 0.13 meV per atom in nine of ten, but about one magnetic run in fifty ended in another state."}}, "run_times": {"relaxation_and_ground_state": ["The learned potential PET-MAD, first guess at the structure, which DFT may not use (18 atoms): 17 s on 4 vCPUs (AMD EPYC).", "Our DFT code, r²SCAN+rVV10 single point, 2 runs (18 atoms): 21 s (54 k-points, light settings) and 48 s (16 k-points, spin-polarised) on 4 vCPUs (Intel Xeon).", "Our DFT code, r²SCAN+rVV10 single point (18 atoms, 54 k-points, spin-polarised, light settings): 13 s on 16 vCPUs (Intel Xeon).", "Our DFT code, r²SCAN+rVV10 relaxation, 2 runs (18 atoms): 20 s (175 k-points, 2 steps) and 30 s (54 k-points, 5 steps) on 16 vCPUs (Intel Xeon).", "Our DFT code, r²SCAN+rVV10 single point with band energies (18 atoms, 72 k-points, bands at 60 k-points): 23 s on 16 vCPUs (Intel Xeon).", "Our DFT code, r²SCAN+rVV10 single point with density of states (18 atoms, 45 k-points, 360-point k-mesh for the density of states): 22 s on 16 vCPUs (Intel Xeon).", "Our DFT code, r²SCAN+rVV10+SOC single point with density of states (18 atoms, 45 k-points, 360-point k-mesh for the density of states): 58 s on 16 vCPUs (Intel Xeon).", "Together these used 50 vCPU-minutes."]}}